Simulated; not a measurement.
{"formula": "LiBaCuF6", "space_group": "P312", "property": "Bader charges", "method": {"name": "r²SCAN, with Bader's analysis of the density", "program": "our DFT code", "known_error": "In our tests on over 100 crystals, our DFT code's and VASP's mean charges of an element differed by 0.01 e in the median, and by about 0.3 e at most, in perchlorates, where our DFT code's match a calculation with all the electrons."}, "notes": ["A Bader charge is not an oxidation state: in a salt it's usually smaller, and in an alloy it also counts how the atoms share the space.", "Our own script averages the atoms' charges, and gives any maximum of the density on a bond between two like atoms of a non-metal or metalloid to those atoms.", "The remaining notes are on the crystal's structure and ground state.", "r²SCAN can choose the wrong magnetic order, or give one to a crystal that really has none."], "caution": "The crystal's structure or ground state is in some doubt; see the notes after the results.", "values": {"mean_charges_e": {"Li": 0.92, "Ba": 1.77, "Cu": 1.76, "F": -0.74}, "mean_basin_volumes_Å3": {"Li": 2.9, "Ba": 25.7, "Cu": 7.0, "F": 15.4}}, "structure": {"cell": {"a": 5.191, "c": 5.552}, "sites": [["Li", "1a", 0, 0, 0], ["Ba", "1d", "1/3", "2/3", 0.5], ["Cu", "1e", "2/3", "1/3", 0], ["F", "6l", 0.3519, 0.0559, 0.1965]], "relaxed_in": "r²SCAN", "starting_structure": "a calculated one from the Alexandria database"}, "ground_state": {"method": "r²SCAN", "program": "our DFT code", "energy_above_hull_meV_per_atom": 21, "magnetic_order": "antiferromagnetic"}, "notes_on_the_results": {"notes": ["The remaining notes are on the crystal's structure and ground state.", "Without a U, the gap in r²SCAN of a compound with moments on an open d shell can be several times too narrow."]}, "run_times": {"this_property": ["Our DFT code, r²SCAN single point with Bader charges (18 atoms, 224 k-points, spin-polarised): 2.4 min on 16 vCPUs (Intel Xeon)."]}}